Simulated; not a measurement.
{"formula": "HgS", "space_group": "F-43m", "property": "point defect", "of": {"defect": "Ag on Hg's site"}, "method": {"name": "HSE06 supercell at one k-point, with the atoms held where r²SCAN+rVV10 left them after a search in PBEsol, and corrected for its size", "program": "VASP 6.6.1, with our DFT code for the band gap and the permittivities, our DFT code for the step to the valence-band top, and pydefect 0.10.1 for the correction", "known_error": "Only two deep acceptors' levels were checked, which were 0.06 and 0.13 eV deeper than measured; those tests had no host whose gap r²SCAN closes. Any check of this hybrid's levels against measurement, here or in the notes, used r²SCAN's step from the supercell's highest filled level to the valence-band top. None was repeated with the hybrid's own step, which is used here. That step is calculated in our DFT code, and is taken to be the same in VASP."}, "notes": ["Where Ag has a partly filled d or f shell, its levels are less sure, since its structures and spins are r²SCAN's, and a hybrid too can misplace such a shell.", "Only the nearest neighbours are listed, so longer bonds may be left out.", "The remaining notes are on the crystal's structure and ground state.", "A real form can lie above another if it is made at high pressure or temperature. DFT can also misrank two forms, as r²SCAN puts rutile above anatase, and hcp Co above bcc."], "caution": "Some of these results are doubtful; see the notes after them.", "values": {"host_band_gap_eV": 0.39, "stable_charges": [0, -1], "transition_levels": [{"charges": "0/-1", "above_valence_band_eV": null, "below_conduction_band_eV": null}]}, "structure": {"cell": {"a": 5.895}, "sites": [["Hg", "4a", 0, 0, 0], ["S", "4c", 0.25, 0.25, 0.25]], "relaxed_in": "r²SCAN+rVV10", "starting_structure": "a measured one from the Crystallography Open Database"}, "ground_state": {"method": "r²SCAN+rVV10", "program": "our DFT code", "energy_above_hull_meV_per_atom": 42, "magnetic_order": "none"}, "notes_on_the_results": {"notes": ["Charges from +1 to −3 were calculated, in a supercell of 54 atoms whose images lie 12.5 Å apart. There, at one mean-value k-point, away from Γ, VASP relaxed 15 defect structures with PBEsol, and then, with r²SCAN+rVV10, the best at each charge that the defect held. A relaxation stops, often at its first step in the second functional, once it is predicted to gain under 4 meV more in the first or 8 meV in the second, and that gain is counted. One that runs out of steps may have up to 50 meV left. The size correction (after Kumagai and Oba) uses a static permittivity of 18.9, from our DFT code's perturbation theory with r²SCAN. That functional gives this crystal next to no gap, so the permittivity is a rough one, from a coarse k-mesh that avoids the points of high symmetry, and with the response to a field in HSE06.", "VASP then ran HSE06 on three of the defect's structures and on the perfect cell, with the atoms held. Those are the states that were stable in r²SCAN or might become so, and the hybrid hasn't tested any other charge. The valence-band top is the perfect cell's highest level, moved by HSE06's own step from its k-point to the true top, and the gap of 0.4 eV is HSE06's by our DFT code. Spin–orbit coupling is left out, and may narrow that gap by up to a few tenths of an eV. The step from the perfect cell's highest filled level to the valence-band top is 0.14 eV, by two HSE06 runs in our DFT code on r²SCAN+rVV10's structures: the perfect supercell at its one k-point, and the crystal's own cell on a k-mesh. Having only one k-point shifts that level, usually downwards through the exact exchange, and counting the step from it cancels that error.", "A carrier is widely spread in the hybrid. In so small a cell its exchange with itself and the size correction then make its level too deep, so that isn't settled. In our tests such acceptors came out 0.15 to 0.35 eV deeper than measured.", "As the Fermi level rises through the gap, the defect's charge goes from 0 to −1. (0/−1) isn't settled, and came out 0.17 eV above the valence-band top and 0.22 eV below the conduction-band bottom. No positive state was found to be stable in the gap (though the crossing (+1/0) lies only 0.04 eV inside the valence band).", "Counting from the valence-band top, the study from r²SCAN+rVV10's energies, in the same gap, has (0/−1) at 0.11 eV.", "At a charge of −1, it has 4 S at 2.47 to 2.50 Å, where Hg had 4 S at 2.55 Å. At a charge of 0, with one unpaired electron and 43% of the atoms' spin on one Ag and four S, it has 4 S at 2.47 to 2.49 Å, where Hg had 4 S at 2.55 Å.", "At a charge of 0 a carrier has a wide orbital, which in so small a cell gains up to 0.09 eV too much by exchange with itself, so it may be bound that much less.", "The remaining notes are on the crystal's structure and ground state.", "The crystal lies 42 meV per atom above another structure of this formula, a measured one (COD 9012082) in space group P3_221.", "The ground state's bands, in r²SCAN+rVV10, touch or overlap only slightly, and that functional can close a real gap."]}, "run_times": {"this_property": ["Our DFT code, r²SCAN single point, 2 runs (2 atoms): 3 s (6×6×6 k-mesh) and 6 s (16×16×16 k-mesh) on 4 vCPUs (AMD EPYC).", "Our DFT code, r²SCAN single point with band energies, 4 runs (2 atoms): from 3 s (1,024 k-points, bands at 2 k-points) to 8 s (1,024 k-points, bands at 413 k-points) on 4 vCPUs (AMD EPYC), summing to 21 s.", "Our DFT code, HSE06 single point (2 atoms, 7×7×7 k-mesh): 6 s on 16 vCPUs (AMD EPYC).", "Our DFT code, HSE06 single point with band energies, 2 runs (2 atoms, 7×7×7 k-mesh, bands at 2 k-points): 10 to 11 s each on 16 vCPUs (AMD EPYC).", "Our DFT code, r²SCAN DFPT permittivity and Born charges with their ground state, stopped by an error (2 atoms, 6×6×6 k-mesh): 4 s on 16 vCPUs (AMD EPYC).", "Our DFT code, HSE06 DFPT permittivity and Born charges with their ground state (2 atoms, 6×6×6 k-mesh): 3.8 min on 16 vCPUs (AMD EPYC).", "Our DFT code, r²SCAN DFPT Γ-point phonons with their ground state (2 atoms, 6×6×6 k-mesh): 19 s on 4 vCPUs (AMD EPYC).", "pydefect, finite-size charge corrections, 16 runs: 2 to 3 s each on 4 vCPUs, summing to 44 s.", "Our DFT code, HSE06 single point of the perfect supercell for the step to the valence-band top (54 atoms, 1 k-point): 1.9 min on 16 vCPUs (Intel Xeon).", "Our DFT code, HSE06 single point with band edges for the step to the valence-band top (2 atoms, 576 k-points): 46 s on 16 vCPUs (Intel Xeon).", "Its runs, timed or not, include those on the perfect crystal, and the semilocal search for the defect's structures."]}}